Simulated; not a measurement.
{"material": "amorphous Al₀.₈B₀.₂O₁.₅ on GaN", "family": "amorphous insulators on GaN and silicon carbide", "design": {"channel": "GaN", "host": "Al", "guest": "B", "share": 0.2, "nitrogen": 0}, "what": "one cell of amorphous Al₀.₈B₀.₂O₁.₅", "formula": "Al40B10O75", "method": "Quenched from the melt with the learned potential PET-MAD, which also gave the vibrations, and relaxed with its cell in r²SCAN (our DFT code). The gap with vibrations is from one snapshot, so its difference from the gap at rest is noisy. A gap is at Γ. It passes over one filled level for every 20 anions, and up to as many empty ones that are spread over fewer than ten atoms. Our DFT code is version 0.2.0, and VASP is version 6.6.1, in our patched build r10. PET-MAD gives forces in two ways, as the gradient of its energy and by a quicker direct prediction, which needn't agree with it. This cell was quenched with the gradient, and the glasses in the method's own check against measurements with the direct forces. The optical permittivity is from r²SCAN in VASP.", "check_against_measurements": {"summary": "Barriers for holes were compared with 18 photoemission values from three groups, mostly of simple oxides on GaN. A change of insulator within one group's values was 0.63 eV off, against 1.03 eV for predicting no change, but among the metal oxides alone it was hardly better than predicting no change. Barriers for electrons failed the same check (1.6 eV off, no better than no change), and oxynitrides, the interface's own dipole and the other properties are unchecked.", "properties": {"barrier for holes": {"bar": "missed, with an error in a change of 0.63 eV, where 0.5 was allowed and predicting no change gives 1.03", "least_change_taken_as_resolved": "0.65 eV"}}, "failed": {"barrier for electrons": "an error in a change of 1.63 eV, against a bar of 0.50 and 1.60 for predicting no change"}}, "known_limit": "Against 12 measured cases on GaN and SiC, ten of this method's conduction edges were within about 0.8 eV, as often high as low. MgO's was about 3 eV too low, and that of an oxide of Al and Ti 1.5 eV too high. So a change in the barrier for electrons between insulators was no better than predicting none.", "caveats": ["By our own rule, a cell is partly crystallised if its cations' strongest Bragg peak is over half a perfect crystal's. Glassy ones have 0.15 to 0.4 of it, and some lie between.", "The hybrid's gaps of these glasses can miss those of real films by about 2 eV either way. Silica's is 9.9 eV against a measured 8.9 (Afanas'ev and Stesmans, 2000), and MgO's barriers on GaN are 2.3 eV for holes and 0.1 for electrons, against a measured 1.2 and 2.8 (Supardan and colleagues, 2019)."], "quench_ps": 14.4, "partly_crystallised": false, "density_g_cm3": 2.676, "optical_permittivity_zz": 2.494, "gap_ev": {"r2scan": 4.365, "hse06": 5.487, "dielectric_dependent_pbe0": 7.758, "dielectric_dependent_pbe0_with_vibrations": 7.675}, "cations": {"Al": {"anions_around": 4.425, "median_bond_angstrom": 1.803}, "B": {"anions_around": 3.0, "median_bond_angstrom": 1.37}}, "largest_force_left_ev_angstrom": 0.022, "structure_from_learned_potential": {"lattice_angstrom": [[11.4, 0.0, 0.0], [0.0, 11.4, 0.0], [0.0, 0.0, 11.4]], "sites_fractional": [["O", 0.6219, 0.6667, 0.0475], ["O", 0.3626, 0.8945, 0.3028], ["B", 0.7142, 0.9463, 0.0323], ["O", 0.8161, 0.8689, 0.7322], ["Al", 0.7728, 0.6062, 0.0509], ["O", 0.2528, 0.4103, 0.6023], ["O", 0.9828, 0.722, 0.7763], ["Al", 0.4855, 0.257, 0.4901], ["Al", 0.8658, 0.1966, 0.2972], ["O", 0.9739, 0.0664, 0.6033], ["O", 0.9816, 0.2854, 0.6818], ["O", 0.4047, 0.4889, 0.7943], ["Al", 0.612, 0.2245, 0.2461], ["Al", 0.384, 0.4736, 0.6371], ["O", 0.5577, 0.0828, 0.8001], ["Al", 0.9051, 0.5679, 0.8004], ["O", 0.016, 0.8402, 0.517], ["B", 0.8624, 0.9338, 0.2811], ["O", 0.3968, 0.8437, 0.5021], ["Al", 0.1607, 0.5587, 0.3182], ["O", 0.9445, 0.8445, 0.2885], ["O", 0.0358, 0.6473, 0.3074], ["O", 0.7926, 0.0328, 0.047], ["Al", 0.0716, 0.0929, 0.2343], ["O", 0.4681, 0.8544, 0.9228], ["O", 0.8991, 0.0447, 0.2645], ["Al", 0.3399, 0.7755, 0.9702], ["O", 0.4786, 0.4077, 0.5342], ["O", 0.6775, 0.5175, 0.4336], ["O", 0.2762, 0.668, 0.3519], ["O", 0.0209, 0.6312, 0.542], ["Al", 0.5305, 0.7064, 0.6781], ["Al", 0.4811, 0.9564, 0.7996], ["O", 0.5532, 0.8601, 0.6998], ["O", 0.763, 0.2777, 0.2097], ["O", 0.5033, 0.1194, 0.2025], ["Al", 0.355, 0.1578, 0.1655], ["Al", 0.2855, 0.7809, 0.2372], ["O", 0.7454, 0.9011, 0.2877], ["O", 0.8882, 0.2412, 0.4373], ["Al", 0.9745, 0.73, 0.1727], ["O", 0.2159, 0.8693, 0.9477], ["Al", 0.9674, 0.7313, 0.4186], ["B", 0.2264, 0.1423, 0.9729], ["O", 0.1688, 0.2387, 0.0271], ["O", 0.6628, 0.7072, 0.6001], ["Al", 0.6436, 0.0573, 0.4693], ["O", 0.4576, 0.5265, 0.0391], ["Al", 0.2249, 0.3829, 0.061], ["O", 0.3227, 0.0997, 0.0264], ["Al", 0.3265, 0.7011, 0.4967], ["O", 0.5519, 0.3097, 0.357], ["Al", 0.9891, 0.2201, 0.5481], ["Al", 0.9296, 0.0525, 0.9846], ["O", 0.2207, 0.0061, 0.5207], ["O", 0.5604, 0.6668, 0.8246], ["O", 0.6845, 0.111, 0.3285], ["O", 0.5356, 0.9622, 0.3916], ["O", 0.2522, 0.4553, 0.9321], ["O", 0.7992, 0.1388, 0.7533], ["O", 0.9537, 0.9698, 0.8582], ["Al", 0.4679, 0.4176, 0.1437], ["Al", 0.7295, 0.7421, 0.2917], ["O", 0.6508, 0.4625, 0.9031], ["O", 0.9939, 0.2276, 0.1998], ["O", 0.8142, 0.706, 0.4216], ["Al", 0.2249, 0.1359, 0.4221], ["B", 0.9726, 0.5559, 0.6222], ["O", 0.3659, 0.1823, 0.451], ["O", 0.3124, 0.6529, 0.8833], ["O", 0.1713, 0.502, 0.168], ["B", 0.3112, 0.5347, 0.8729], ["B", 0.0677, 0.5147, 0.0969], ["O", 0.5992, 0.3395, 0.1276], ["Al", 0.6054, 0.9899, 0.2438], ["Al", 0.8934, 0.2638, 0.7967], ["Al", 0.0699, 0.7598, 0.6494], ["O", 0.8344, 0.4086, 0.831], ["O", 0.7762, 0.4615, 0.1046], ["O", 0.0751, 0.0716, 0.3875], ["O", 0.5923, 0.1691, 0.5655], ["B", 0.7111, 0.3966, 0.8273], ["O", 0.9338, 0.206, 0.9434], ["O", 0.1771, 0.4452, 0.4128], ["Al", 0.1019, 0.8847, 0.0515], ["Al", 0.7516, 0.6076, 0.5233], ["O", 0.7327, 0.9712, 0.5497], ["Al", 0.51, 0.6497, 0.1637], ["Al", 0.6024, 0.7735, 0.9376], ["O", 0.1772, 0.1014, 0.874], ["O", 0.965, 0.82, 0.0279], ["O", 0.2226, 0.7454, 0.5974], ["B", 0.4307, 0.9014, 0.3983], ["O", 0.4833, 0.5168, 0.2621], ["O", 0.848, 0.5576, 0.6347], ["O", 0.2307, 0.1297, 0.2559], ["O", 0.7301, 0.8619, 0.9424], ["O", 0.0276, 0.5147, 0.7171], ["O", 0.142, 0.2587, 0.4989], ["O", 0.3506, 0.3206, 0.1393], ["O", 0.0512, 0.4144, 0.0345], ["Al", 0.8839, 0.0107, 0.7185], ["Al", 0.6994, 0.8555, 0.6379], ["Al", 0.8895, 0.8099, 0.8761], ["O", 0.1497, 0.8069, 0.1735], ["Al", 0.2721, 0.8977, 0.6131], ["O", 0.3777, 0.7341, 0.1193], ["O", 0.817, 0.691, 0.1742], ["O", 0.0558, 0.0302, 0.0855], ["O", 0.0027, 0.6066, 0.0825], ["O", 0.3376, 0.9485, 0.7448], ["O", 0.6581, 0.3209, 0.7536], ["O", 0.6176, 0.9321, 0.1005], ["Al", 0.0167, 0.2696, 0.0546], ["Al", 0.6477, 0.1722, 0.7201], ["O", 0.4236, 0.6244, 0.5945], ["O", 0.8261, 0.6489, 0.9096], ["Al", 0.522, 0.5352, 0.8988], ["Al", 0.5488, 0.4597, 0.3956], ["Al", 0.1994, 0.9625, 0.8217], ["Al", 0.065, 0.9838, 0.5137], ["B", 0.7198, 0.3689, 0.1414], ["B", 0.1911, 0.3731, 0.5072], ["O", 0.1282, 0.9021, 0.7017], ["O", 0.5799, 0.7273, 0.2767]]}, "structure_after_r2scan": {"lattice_angstrom": [[11.451, -0.115, -0.17], [-0.115, 11.761, 0.194], [-0.17, 0.194, 11.005]], "sites_fractional": [["O", 0.6236, 0.6602, 0.0476], ["O", 0.3712, 0.8857, 0.2959], ["B", 0.7104, 0.9502, 0.0244], ["O", 0.8235, 0.8573, 0.7291], ["Al", 0.7762, 0.6083, 0.0551], ["O", 0.2546, 0.4038, 0.6045], ["O", 0.9967, 0.7239, 0.786], ["Al", 0.4868, 0.2558, 0.4979], ["Al", 0.8603, 0.1867, 0.2843], ["O", 0.9822, 0.0669, 0.6057], ["O", 0.9575, 0.292, 0.6678], ["O", 0.3974, 0.4935, 0.7994], ["Al", 0.6089, 0.2276, 0.247], ["Al", 0.384, 0.4703, 0.6391], ["O", 0.5612, 0.0753, 0.8128], ["Al", 0.9092, 0.5698, 0.8116], ["O", 0.0193, 0.8448, 0.5174], ["B", 0.8622, 0.9316, 0.2763], ["O", 0.4023, 0.8391, 0.5053], ["Al", 0.152, 0.5618, 0.3248], ["O", 0.9438, 0.8456, 0.2834], ["O", 0.033, 0.6526, 0.3114], ["O", 0.7957, 0.0296, 0.0349], ["Al", 0.0669, 0.0895, 0.2318], ["O", 0.4696, 0.8434, 0.924], ["O", 0.8986, 0.0404, 0.26], ["Al", 0.3365, 0.7728, 0.9664], ["O", 0.4828, 0.4007, 0.547], ["O", 0.6816, 0.5144, 0.4509], ["O", 0.2724, 0.6652, 0.3567], ["O", 0.0277, 0.6405, 0.549], ["Al", 0.5285, 0.7092, 0.6713], ["Al", 0.4879, 0.9503, 0.8041], ["O", 0.5582, 0.8587, 0.7017], ["O", 0.758, 0.2738, 0.195], ["O", 0.4975, 0.1269, 0.2052], ["Al", 0.3502, 0.1668, 0.1663], ["Al", 0.2887, 0.7741, 0.2353], ["O", 0.7445, 0.9014, 0.2847], ["O", 0.8824, 0.2298, 0.4276], ["Al", 0.9749, 0.7277, 0.1712], ["O", 0.2202, 0.8748, 0.9474], ["Al", 0.9686, 0.7379, 0.4203], ["B", 0.2228, 0.1551, 0.9613], ["O", 0.163, 0.2475, 0.0107], ["O", 0.6588, 0.7127, 0.5932], ["Al", 0.6478, 0.0603, 0.4724], ["O", 0.4579, 0.5274, 0.0408], ["Al", 0.2147, 0.3872, 0.0624], ["O", 0.3209, 0.1196, 0.0197], ["Al", 0.3241, 0.7017, 0.5023], ["O", 0.5614, 0.3094, 0.3658], ["Al", 0.9849, 0.2156, 0.5437], ["Al", 0.9305, 0.0528, 0.973], ["O", 0.2333, 0.005, 0.5131], ["O", 0.5587, 0.6644, 0.8212], ["O", 0.6862, 0.1112, 0.3245], ["O", 0.5385, 0.9638, 0.3939], ["O", 0.2417, 0.4692, 0.9356], ["O", 0.8017, 0.1165, 0.7475], ["O", 0.9598, 0.9641, 0.8547], ["Al", 0.461, 0.4193, 0.1501], ["Al", 0.7295, 0.7476, 0.2898], ["O", 0.6361, 0.4515, 0.8748], ["O", 0.9893, 0.2184, 0.1888], ["O", 0.8158, 0.7104, 0.4246], ["Al", 0.2237, 0.1395, 0.4222], ["B", 0.9786, 0.5656, 0.6318], ["O", 0.3633, 0.193, 0.4498], ["O", 0.3068, 0.658, 0.8748], ["O", 0.1651, 0.5087, 0.1725], ["B", 0.3052, 0.5429, 0.8727], ["B", 0.059, 0.5131, 0.1017], ["O", 0.5895, 0.3448, 0.1289], ["Al", 0.6033, 0.9975, 0.2397], ["Al", 0.8709, 0.261, 0.7848], ["Al", 0.0771, 0.7646, 0.6547], ["O", 0.8422, 0.4224, 0.8461], ["O", 0.7653, 0.4646, 0.1019], ["O", 0.0746, 0.0738, 0.3913], ["O", 0.5941, 0.1639, 0.5716], ["B", 0.7245, 0.3955, 0.8341], ["O", 0.9288, 0.2031, 0.9314], ["O", 0.1559, 0.4447, 0.4184], ["Al", 0.1028, 0.8861, 0.0492], ["Al", 0.7525, 0.6147, 0.5297], ["O", 0.7386, 0.9743, 0.5551], ["Al", 0.51, 0.6431, 0.165], ["Al", 0.6034, 0.7665, 0.9336], ["O", 0.176, 0.1069, 0.8611], ["O", 0.9696, 0.8131, 0.0272], ["O", 0.2294, 0.7509, 0.6063], ["B", 0.4369, 0.8974, 0.3971], ["O", 0.4843, 0.5128, 0.2708], ["O", 0.8539, 0.5723, 0.6446], ["O", 0.2261, 0.1314, 0.2527], ["O", 0.7229, 0.8616, 0.9426], ["O", 0.0317, 0.5195, 0.73], ["O", 0.14, 0.2556, 0.5023], ["O", 0.341, 0.3263, 0.1456], ["O", 0.0461, 0.4127, 0.043], ["Al", 0.8843, 0.0006, 0.7088], ["Al", 0.701, 0.8529, 0.6363], ["Al", 0.8973, 0.8056, 0.8743], ["O", 0.1521, 0.8034, 0.1733], ["Al", 0.2816, 0.8982, 0.6114], ["O", 0.376, 0.7236, 0.1192], ["O", 0.8169, 0.6934, 0.177], ["O", 0.056, 0.0257, 0.0812], ["O", 0.9876, 0.598, 0.0858], ["O", 0.3446, 0.9539, 0.7457], ["O", 0.7077, 0.2928, 0.7769], ["O", 0.6131, 0.95, 0.0933], ["Al", 0.0124, 0.2699, 0.0417], ["Al", 0.655, 0.1562, 0.7296], ["O", 0.4236, 0.6189, 0.5913], ["O", 0.8233, 0.6543, 0.9079], ["Al", 0.5225, 0.535, 0.8982], ["Al", 0.5555, 0.4549, 0.4066], ["Al", 0.2069, 0.9723, 0.8186], ["Al", 0.0754, 0.9841, 0.5244], ["B", 0.7117, 0.3701, 0.1359], ["B", 0.184, 0.3693, 0.5107], ["O", 0.1355, 0.9096, 0.6944], ["O", 0.5818, 0.7217, 0.2778]]}, "run_times": ["r²SCAN and HSE06 on the channel's crystal in our DFT code (4 atoms): 11 s on 16 vCPUs (Intel Xeon).", "melt and quench of the insulator on the channel with PET-MAD, 10 runs (302 atoms): 842 to 2,410 s each on 16 vCPUs (AMD EPYC, Intel Xeon).", "r²SCAN relaxation of the stack in our DFT code, 10 runs (392 atoms): 344 to 1,268 s each on 16 vCPUs (AMD EPYC, Intel Xeon).", "melt, quench and vibrations of the glass with PET-MAD, on its energy's gradient, 6 runs (125 atoms): 3,114 to 3,451 s each on 4 vCPUs (Intel Xeon).", "r²SCAN relaxation of the glass in our DFT code, 6 runs (125 atoms): 137 to 640 s each on 16 vCPUs (AMD EPYC, Intel Xeon).", "levels of the glass in our DFT code, once with HSE06 and twice with dielectric-dependent PBE0, 6 runs (125 atoms): 153 to 411 s each on 16 vCPUs (AMD EPYC, Intel Xeon)."]}